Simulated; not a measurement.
{"formula": "AcRuTlH6", "space_group": "P3m1", "property": "band gap", "method": {"name": "HSE06, without phonons or spin–orbit coupling, but for the values that name the coupling", "program": "dft", "known_error": "In our tests on 13 compounds of Ru, Rh or Os without moments, to which it gave under 2.3 eV, HSE06's gap was always wider than the measured one, by 0.35 eV on average."}, "notes": ["If this gap lies between the filled and the empty d levels of Ru, excitations within that shell can absorb light far below it.", "HSE06's band edges were sought on its k-mesh, at points where the ground state's bands lie at or near their edges, and where its own levels pointed to a narrower gap. So a place that symmetry doesn't fix is usually taken from those bands, and is only rough.", "The change that spin–orbit coupling makes to the gap is from HSE06 made self-consistent with it.", "Coordinates of k are in the reciprocal axes of the conventional cell."], "structure": {"cell": {"a": 5.054, "c": 4.745}, "sites": [["Ac", "1a", 0, 0, 0], ["Ru", "1b", "1/3", "2/3", 0.3208], ["Tl", "1c", "2/3", "1/3", 0.5859], ["H", "3d", 0.1643, 0.8357, 0.5084], ["H", "3d", 0.488, 0.512, 0.1082]], "relaxed_in": "r²SCAN", "starting_structure": "a calculated one from the Alexandria database"}, "values": {"band_gap_eV": 2.56, "gap_type": "indirect, but nearly direct", "valence_top_at": "K", "conduction_bottom_at": "near k = (0.42, 0, 0.2)", "least_direct_gap_eV": 2.59, "least_direct_gap_at": "K", "band_gap_with_spin_orbit_eV": 2.47, "gap_type_with_spin_orbit": "direct, or nearly so", "least_direct_gap_with_spin_orbit_eV": 2.47}, "ground_state": {"method": "r²SCAN", "program": "dft", "energy_above_hull_meV_per_atom": 0, "band_gap_eV": 2.05, "band_gap_with_spin_orbit_eV": 2.02, "magnetic_order": "none"}, "run_times": {"this_property": ["HSE06 single point with band energies, 2 runs (9 atoms): 12 s (48 k-points, bands at 1 k-point) and 31 s (5×5×5 k-mesh, bands at 6 k-points) on 16 vCPUs (Intel Xeon).", "HSE06+SOC single point with band energies (9 atoms, 48 k-points, bands at 1 k-point): 2.4 min on 16 vCPUs (AMD EPYC).", "Together these used 50 vCPU-minutes."]}}